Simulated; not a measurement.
{"formula": "Bi6FeNb3O18", "space_group": "P1", "property": "infrared spectrum", "method": {"name": "r²SCAN+U (U = 2.5 eV on Fe), from the harmonic vibrations at Γ and the Born charges, with those charges from Berry phases, and with the electronic permittivity in HSE06", "program": "dft", "known_error": "In our tests of r²SCAN on 200 measured infrared and Raman lines of 41 crystals, half of the frequencies were within 1.6% and nine in ten within 7%, soft ones worst, but no intensity was compared with a measurement; none of those tests was on a magnet."}, "notes": ["In our tests HSE06's electronic permittivity was 5% below the measured one in MnO, and 7 to 25% below PBEsol+U's in four oxides.", "By symmetry, the optical modes are 81A, seen in both Raman and infrared spectra.", "Only a few kinds of bond are examined in naming a mode's motion, so it may also stretch others.", "The lines are at their harmonic, transverse frequencies. Stability away from Γ wasn't calculated. Intensities are areas, averaged over directions and for a mole of the formula as it's written. A relative one has the largest as 100. Only the main shares of the kinetic energy are given.", "r²SCAN can greatly overstate the polar distortion of a salt of Pb or Bi, and the frequencies and the static permittivity may then be well off.", "The values leave out spin–orbit coupling.", "The remaining notes are on the crystal's structure and ground state.", "In our tests on oxides, the gap in r²SCAN with a U missed measured ones by 0.5 eV on average, and was about as often too wide as too narrow.", "r²SCAN+U can choose the wrong magnetic order, or give one to a crystal that really has none."], "values": {"infrared_active_lines": 81, "strongest_line_cm-1": 217, "its_intensity_km_per_mol": 3102, "total_intensity_km_per_mol": 41583, "highest_polar_longitudinal_frequency_cm-1": 875, "lines": [{"frequency_cm-1": 38, "symmetry": "A", "relative_intensity": 5, "raman_active": true, "kinetic_energy": "Bi 79%"}, {"frequency_cm-1": 42, "symmetry": "A", "relative_intensity": 1, "raman_active": true, "kinetic_energy": "Bi 82%"}, {"frequency_cm-1": 49, "symmetry": "A", "relative_intensity": 3, "raman_active": true, "kinetic_energy": "Bi 91%"}, {"frequency_cm-1": 56, "symmetry": "A", "relative_intensity": 26, "raman_active": true, "kinetic_energy": "Bi 71%, O 21%"}, {"frequency_cm-1": 66, "symmetry": "A", "relative_intensity": 10, "raman_active": true, "kinetic_energy": "Bi 88%"}, {"frequency_cm-1": 68, "symmetry": "A", "relative_intensity": 2, "raman_active": true, "kinetic_energy": "Bi 91%"}, {"frequency_cm-1": 75, "symmetry": "A", "relative_intensity": 1, "raman_active": true, "kinetic_energy": "Bi 79%"}, {"frequency_cm-1": 79, "symmetry": "A", "relative_intensity": 6, "raman_active": true, "kinetic_energy": "Bi 87%"}, {"frequency_cm-1": 81, "symmetry": "A", "relative_intensity": 4, "raman_active": true, "kinetic_energy": "Bi 93%"}, {"frequency_cm-1": 90, "symmetry": "A", "relative_intensity": 6, "raman_active": true, "kinetic_energy": "Bi 78%"}, {"frequency_cm-1": 91, "symmetry": "A", "relative_intensity": 6, "raman_active": true, "kinetic_energy": "Bi 54%, Nb 28%, O 18%"}, {"frequency_cm-1": 98, "symmetry": "A", "relative_intensity": 9, "raman_active": true, "kinetic_energy": "Nb 41%, Bi 32%, O 24%"}, {"frequency_cm-1": 101, "symmetry": "A", "relative_intensity": 4, "raman_active": true, "kinetic_energy": "Bi 61%, Nb 19%, O 16%"}, {"frequency_cm-1": 108, "symmetry": "A", "relative_intensity": 2, "raman_active": true, "kinetic_energy": "Bi 85%"}, {"frequency_cm-1": 115, "symmetry": "A", "relative_intensity": 9, "raman_active": true, "kinetic_energy": "Bi 39%, Nb 28%, O 22%"}, {"frequency_cm-1": 119, "symmetry": "A", "relative_intensity": 16, "raman_active": true, "kinetic_energy": "Bi 44%, O 32%, Nb 18%"}, {"frequency_cm-1": 124, "symmetry": "A", "relative_intensity": 12, "raman_active": true, "kinetic_energy": "O 41%, Bi 31%, Nb 18%"}, {"frequency_cm-1": 131, "symmetry": "A", "relative_intensity": 1, "raman_active": true, "kinetic_energy": "O 72%"}, {"frequency_cm-1": 141, "symmetry": "A", "relative_intensity": 8, "raman_active": true, "kinetic_energy": "O 53%, Bi 34%"}, {"frequency_cm-1": 147, "symmetry": "A", "relative_intensity": 4, "raman_active": true, "kinetic_energy": "Bi 60%, O 25%"}, {"frequency_cm-1": 149, "symmetry": "A", "relative_intensity": 26, "raman_active": true, "kinetic_energy": "Bi 58%, O 31%"}, {"frequency_cm-1": 154, "symmetry": "A", "relative_intensity": 5, "raman_active": true, "kinetic_energy": "O 48%, Bi 29%"}, {"frequency_cm-1": 166, "symmetry": "A", "relative_intensity": 10, "raman_active": true, "kinetic_energy": "Bi 49%, O 38%"}, {"frequency_cm-1": 167, "symmetry": "A", "relative_intensity": 6, "raman_active": true, "kinetic_energy": "Nb 43%, O 32%, Bi 23%"}, {"frequency_cm-1": 173, "symmetry": "A", "relative_intensity": 8, "raman_active": true, "kinetic_energy": "O 53%, Fe 18%, Bi 16%"}, {"frequency_cm-1": 186, "symmetry": "A", "relative_intensity": 21, "raman_active": true, "kinetic_energy": "O 64%, Nb 23%"}, {"frequency_cm-1": 189, "symmetry": "A", "relative_intensity": 4, "raman_active": true, "kinetic_energy": "O 73%"}, {"frequency_cm-1": 190, "symmetry": "A", "relative_intensity": 40, "raman_active": true, "kinetic_energy": "O 55%, Fe 20%, Nb 20%"}, {"frequency_cm-1": 198, "symmetry": "A", "relative_intensity": 11, "raman_active": true, "kinetic_energy": "O 76%"}, {"frequency_cm-1": 208, "symmetry": "A", "relative_intensity": 48, "raman_active": true, "kinetic_energy": "O 77%"}, {"frequency_cm-1": 217, "symmetry": "A", "relative_intensity": 100, "raman_active": true, "kinetic_energy": "O 73%"}, {"frequency_cm-1": 218, "symmetry": "A", "relative_intensity": 46, "raman_active": true, "kinetic_energy": "O 78%"}, {"frequency_cm-1": 224, "symmetry": "A", "relative_intensity": 10, "raman_active": true, "kinetic_energy": "O 79%"}, {"frequency_cm-1": 228, "symmetry": "A", "relative_intensity": 14, "raman_active": true, "kinetic_energy": "O 71%, Fe 16%"}, {"frequency_cm-1": 233, "symmetry": "A", "relative_intensity": 49, "raman_active": true, "kinetic_energy": "O 73%, Nb 16%"}, {"frequency_cm-1": 235, "symmetry": "A", "relative_intensity": 31, "raman_active": true, "kinetic_energy": "O 77%"}, {"frequency_cm-1": 245, "symmetry": "A", "relative_intensity": 22, "raman_active": true, "kinetic_energy": "O 73%, Fe 19%"}, {"frequency_cm-1": 249, "symmetry": "A", "relative_intensity": 5, "raman_active": true, "kinetic_energy": "O 87%"}, {"frequency_cm-1": 261, "symmetry": "A", "relative_intensity": 32, "raman_active": true, "kinetic_energy": "O 82%"}, {"frequency_cm-1": 261, "symmetry": "A", "relative_intensity": 6, "raman_active": true, "kinetic_energy": "O 86%"}, {"frequency_cm-1": 283, "symmetry": "A", "relative_intensity": 39, "raman_active": true, "kinetic_energy": "O 60%, Fe 21%"}, {"frequency_cm-1": 287, "symmetry": "A", "relative_intensity": 15, "raman_active": true, "kinetic_energy": "O 89%"}, {"frequency_cm-1": 297, "symmetry": "A", "relative_intensity": 33, "raman_active": true, "kinetic_energy": "O 77%"}, {"frequency_cm-1": 301, "symmetry": "A", "relative_intensity": 1, "raman_active": true, "kinetic_energy": "O 73%, Nb 17%"}, {"frequency_cm-1": 307, "symmetry": "A", "relative_intensity": 12, "raman_active": true, "kinetic_energy": "O 73%"}, {"frequency_cm-1": 318, "symmetry": "A", "relative_intensity": 2, "raman_active": true, "kinetic_energy": "O 88%"}, {"frequency_cm-1": 325, "symmetry": "A", "relative_intensity": 4, "raman_active": true, "kinetic_energy": "O 68%, Nb 26%"}, {"frequency_cm-1": 328, "symmetry": "A", "relative_intensity": 17, "raman_active": true, "kinetic_energy": "O 67%, Nb 30%"}, {"frequency_cm-1": 337, "symmetry": "A", "relative_intensity": 3, "raman_active": true, "kinetic_energy": "O 75%, Nb 20%"}, {"frequency_cm-1": 341, "symmetry": "A", "relative_intensity": 15, "raman_active": true, "kinetic_energy": "O 71%, Nb 26%"}, {"frequency_cm-1": 348, "symmetry": "A", "relative_intensity": 62, "raman_active": true, "kinetic_energy": "O 76%, Nb 16%"}, {"frequency_cm-1": 353, "symmetry": "A", "relative_intensity": 69, "raman_active": true, "kinetic_energy": "O 81%"}, {"frequency_cm-1": 358, "symmetry": "A", "relative_intensity": 9, "raman_active": true, "kinetic_energy": "O 77%, Nb 19%"}, {"frequency_cm-1": 366, "symmetry": "A", "relative_intensity": 7, "raman_active": true, "kinetic_energy": "O 93%"}, {"frequency_cm-1": 372, "symmetry": "A", "relative_intensity": 16, "raman_active": true, "kinetic_energy": "O 98%"}, {"frequency_cm-1": 380, "symmetry": "A", "relative_intensity": 3, "raman_active": true, "kinetic_energy": "O 92%"}, {"frequency_cm-1": 386, "symmetry": "A", "relative_intensity": 4, "raman_active": true, "kinetic_energy": "O 95%"}, {"frequency_cm-1": 398, "symmetry": "A", "relative_intensity": 16, "raman_active": true, "kinetic_energy": "O 98%"}, {"frequency_cm-1": 410, "symmetry": "A", "relative_intensity": 0, "raman_active": true, "kinetic_energy": "O 94%"}, {"frequency_cm-1": 415, "symmetry": "A", "relative_intensity": 2, "raman_active": true, "kinetic_energy": "O 97%"}, {"frequency_cm-1": 423, "symmetry": "A", "relative_intensity": 10, "raman_active": true, "kinetic_energy": "O 93%"}, {"frequency_cm-1": 438, "symmetry": "A", "relative_intensity": 17, "raman_active": true, "kinetic_energy": "O 97%"}, {"frequency_cm-1": 455, "symmetry": "A", "relative_intensity": 2, "raman_active": true, "kinetic_energy": "O 95%"}, {"frequency_cm-1": 459, "symmetry": "A", "relative_intensity": 0, "raman_active": true, "kinetic_energy": "O 100%"}, {"frequency_cm-1": 467, "symmetry": "A", "relative_intensity": 18, "raman_active": true, "kinetic_energy": "O 97%"}, {"frequency_cm-1": 488, "symmetry": "A", "relative_intensity": 1, "raman_active": true, "kinetic_energy": "O 96%"}, {"frequency_cm-1": 502, "symmetry": "A", "relative_intensity": 4, "raman_active": true, "kinetic_energy": "O 97%", "motion": "stretches Nb–O and Fe–O"}, {"frequency_cm-1": 527, "symmetry": "A", "relative_intensity": 3, "raman_active": true, "kinetic_energy": "O 96%"}, {"frequency_cm-1": 534, "symmetry": "A", "relative_intensity": 13, "raman_active": true, "kinetic_energy": "O 96%", "motion": "stretches Nb–O"}, {"frequency_cm-1": 541, "symmetry": "A", "relative_intensity": 55, "raman_active": true, "kinetic_energy": "O 97%", "motion": "stretches Nb–O"}, {"frequency_cm-1": 553, "symmetry": "A", "relative_intensity": 18, "raman_active": true, "kinetic_energy": "O 94%"}, {"frequency_cm-1": 557, "symmetry": "A", "relative_intensity": 43, "raman_active": true, "kinetic_energy": "O 95%", "motion": "stretches Nb–O"}, {"frequency_cm-1": 563, "symmetry": "A", "relative_intensity": 50, "raman_active": true, "kinetic_energy": "O 95%", "motion": "stretches Nb–O"}, {"frequency_cm-1": 580, "symmetry": "A", "relative_intensity": 51, "raman_active": true, "kinetic_energy": "O 96%", "motion": "stretches Nb–O"}, {"frequency_cm-1": 598, "symmetry": "A", "relative_intensity": 3, "raman_active": true, "kinetic_energy": "O 92%"}, {"frequency_cm-1": 625, "symmetry": "A", "relative_intensity": 1, "raman_active": true, "kinetic_energy": "O 86%", "motion": "stretches Nb–O"}, {"frequency_cm-1": 665, "symmetry": "A", "relative_intensity": 10, "raman_active": true, "kinetic_energy": "O 86%", "motion": "stretches Nb–O"}, {"frequency_cm-1": 719, "symmetry": "A", "relative_intensity": 45, "raman_active": true, "kinetic_energy": "O 92%", "motion": "stretches Nb–O"}, {"frequency_cm-1": 778, "symmetry": "A", "relative_intensity": 37, "raman_active": true, "kinetic_energy": "O 94%", "motion": "stretches Nb–O"}, {"frequency_cm-1": 818, "symmetry": "A", "relative_intensity": 0, "raman_active": true, "kinetic_energy": "O 88%", "motion": "stretches Nb–O"}, {"frequency_cm-1": 875, "symmetry": "A", "relative_intensity": 0, "raman_active": true, "kinetic_energy": "O 99%", "motion": "stretches Nb–O"}]}, "structure": {"cell": {"a": 5.44, "b": 5.501, "c": 13.093, "alpha": 90.2, "beta": 101.65, "gamma": 90.24}, "sites": [["Bi", "1a", 0, 0, 0], ["Bi", "1a", 0.0399, 0.5111, 0.1948], ["Bi", "1a", 0.2661, 0.509, 0.6153], ["Bi", "1a", 0.4432, 0.4691, -0.0043], ["Bi", "1a", 0.5887, 0.99, 0.1997], ["Bi", "1a", 0.7448, 1.0124, 0.6157], ["Fe", "1a", 0.3341, 0.0652, 0.7767], ["Nb", "1a", 0.1676, 0.0591, 0.4279], ["Nb", "1a", 0.6678, 0.561, 0.4285], ["Nb", "1a", 0.8417, 0.5696, 0.7793], ["O", "1a", 0.026, 0.305, 0.7303], ["O", "1a", 0.0282, 0.0651, 0.2878], ["O", "1a", 0.0944, 0.7959, 0.7327], ["O", "1a", 0.247, 0.2742, 0.1003], ["O", "1a", 0.2697, 0.7697, 0.1008], ["O", "1a", 0.329, 0.1111, 0.5989], ["O", "1a", 0.3455, 0.0947, 0.921], ["O", "1a", 0.3699, 0.3777, 0.4253], ["O", "1a", 0.4648, 0.8795, 0.4281], ["O", "1a", 0.5278, 0.3925, 0.7676], ["O", "1a", 0.6435, 0.8851, 0.7673], ["O", "1a", 0.6665, 0.5897, 0.2877], ["O", "1a", 0.6707, 0.6074, 0.5977], ["O", "1a", 0.7505, 0.2745, 0.1006], ["O", "1a", 0.7781, 0.7738, 0.1031], ["O", "1a", 0.9064, 0.3067, 0.468], ["O", "1a", 0.968, 0.5627, 0.9194], ["O", "1a", 0.9698, 0.8057, 0.4714]], "relaxed_in": "r²SCAN+U (U = 2.5 eV on Fe)", "starting_structure": "a calculated one from the Materials Project"}, "ground_state": {"method": "r²SCAN+U", "program": "dft", "energy_above_hull_meV_per_atom": 0, "magnetic_order": "antiferromagnetic"}, "notes_on_the_results": {"notes": ["The Born charges, as means over directions and each element's atoms, are 4.62 for Bi, 4.23 for Fe, 6.97 for Nb and −2.94 for O. A line's dipole needn't follow from the mean Born charges, since their principal values run from 3.60 to 5.52 for Bi and from −6.11 to −1.39 for O."]}, "run_times": {"this_property": ["r²SCAN+U finite-difference Γ-point phonons with their ground state (56 atoms, 24 k-points, spin-polarised): 2.3 h on 16 vCPUs (AMD EPYC).", "r²SCAN+U single point with Berry-phase polarisation, 169 runs (56 atoms, 54 k-points, spin-polarised): 77 s to 11 min each on 16 vCPUs, summing to 6.1 h.", "HSE06 single point (56 atoms, 8 k-points, spin-polarised): 5.2 min on 16 vCPUs (Intel Xeon).", "HSE06 DFPT permittivity and Born charges with their ground state (56 atoms, 8 k-points, further k-points of its own for the field's response, spin-polarised): 28 min on 32 vCPUs (AMD EPYC).", "Together these used 151 vCPU-hours."]}}